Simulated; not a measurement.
{"formula": "K3Zn2F7", "space_group": "I4/mmm", "property": "spin–orbit splittings at the band edges", "method": {"name": "r²SCAN with spin–orbit coupling", "program": "dft", "known_error": "In our tests on 11 semiconductors with no atom heavier than tellurium, r²SCAN's split-off energies were typically 5% under the measured ones (in Carrier and Wei, arXiv:cond-mat/0403409), while its gaps are usually too narrow, and its spin splittings have had only one test against measurement (Sakano et al., arXiv:1205.3005)."}, "notes": ["The bands, and so the gap, were made self-consistent with spin–orbit coupling, with no atom moved.", "The crystal has an inversion, which with time reversal keeps every level twofold, so no band's spins are split.", "Coordinates of k are in the reciprocal axes of the conventional cell.", "The remaining notes are on the crystal's structure and ground state.", "The gap of a halide in r²SCAN is typically 25 to 35% too narrow, by our tests."], "structure": {"cell": {"a": 4.05, "c": 21.085}, "sites": [["K", "2a", 0, 0, 0], ["K", "4e", 0, 0, 0.1844], ["Zn", "4e", 0, 0, 0.4035], ["F", "2b", 0, 0, 0.5], ["F", "4e", 0, 0, 0.3083], ["F", "8g", 0, 0.5, 0.0949]], "relaxed_in": "r²SCAN", "starting_structure": "a measured one from the Crystallography Open Database"}, "values": {"r²SCAN_gap_without_the_coupling_eV": 4.93, "r²SCAN_gap_with_the_coupling_eV": 4.92, "valence_top_at": "near k = (0.5, 0.5, 0.08)", "conduction_bottom_at": "Γ", "valence_spin_splitting_meV": 0, "valence_spin_splitting_coefficient_α_eV_Å": 0, "conduction_spin_splitting_meV": 0, "conduction_spin_splitting_coefficient_α_eV_Å": 0}, "ground_state": {"method": "r²SCAN", "program": "dft", "energy_above_hull_meV_per_atom": 0, "magnetic_order": "none"}, "notes_on_the_results": {"notes": ["Without the coupling, the valence edge at the zone-boundary point k = (0.5, 0.5, 0.5) has three levels within 124 meV. With it, the second pair of levels there lies 1.7 meV lower than the first, and the third 124 meV lower. The closest fit to one threefold level has a split-off energy of 1.1 meV. That doesn't count as a value, since unrelated levels can fit so small an energy by chance.", "Without the coupling, the conduction edge isn't a threefold level that lies clear of the other bands, so it gets no split-off energy."]}, "run_times": {"this_property": ["r²SCAN+SOC single point with band energies (12 atoms, 64 k-points, with a search for the band edges over many further k-points): 22 s on 16 vCPUs (Intel Xeon)."]}}